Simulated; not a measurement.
{"formula": "Pt2FeAl", "space_group": "P4/mmm", "property": "magnetocrystalline anisotropy and orbital moments", "method": {"name": "r²SCAN with spin–orbit coupling, in the projected form, by second variation, summed by tetrahedra", "program": "dft", "known_error": "On 20 ferromagnetic metals in our tests, given their measured structures and orders, it had the measured easy direction for 16 and the anisotropy constant within a factor of two for 10, but another order can reverse its sign. r²SCAN has no unique form for spins that can tilt. On 60 random magnets with small cells, in the DFT code but with smearing, older PAW data and coarser k-meshes, the spin–orbit part in its multicollinear form, which we trust less, differed from the projected form's by a median of 21%, and had the other sign for 6. In the projected form, second variation came within 10% of self-consistent runs for 56 of the 58 of those that had both."}, "notes": ["These values belong to the calculated collinear order, which may well not be the real one, and another order would have others.", "With so heavy an element, second variation can be a third off a self-consistent result.", "The anisotropy is for 0 K, and includes the dipolar energy. We haven't tested the orbital moments against measurements.", "The remaining notes are on the crystal's structure and ground state.", "r²SCAN puts the magnetic metals Cr, Fe and Co too low in energy beside many of their compounds, so one that has been made can seem unstable, most of all where that element is among its competing phases.", "r²SCAN can give a metal moments that are too large, or that the real one lacks, and can choose the wrong order."], "caution": "The crystal's structure or ground state is in some doubt; see the notes after the results.", "values": {"anisotropy_constant_MJ_per_m3": -7.78, "anisotropy_energy_meV_per_magnetic_atom": -2.7, "easy_plane_at_right_angles_to": "c", "direction_is_clear_of_the_k_point_error": true, "orbital_moments_μB": {"spins along c": {"Pt": 0.041, "Fe": 0.089}, "spins along a": {"Pt": 0.038, "Fe": 0.048}}}, "structure": {"cell": {"a": 2.795, "c": 7.213}, "sites": [["Pt", "2g", 0, 0, 0.2606], ["Fe", "1c", 0.5, 0.5, 0], ["Al", "1d", 0.5, 0.5, 0.5]], "relaxed_in": "r²SCAN", "starting_structure": "a calculated one from the Alexandria database"}, "ground_state": {"method": "r²SCAN", "program": "dft", "energy_above_hull_meV_per_atom": 25, "magnetic_order": "antiferromagnetic", "kind_of_order_is_decided_in_this_method": false}, "notes_on_the_results": {"notes": ["In the calculated order, spins are parallel out to 6.25 Å, and opposed in all of the Fe–Fe pairs at 7.21 Å and in all at 7.74 Å. The real crystal's pattern can be another.", "Spin–orbit coupling is added to the collinear state by second variation. In r²SCAN the spin moments within atomic spheres are Pt ±0.21, Fe ±3.31 μB.", "The spins lie in the plane at right angles to c. Along c they cost 2.74 meV per magnetic atom more, so K = −7.78 MJ/m³, to within about 0.20 from the k-points and how they are summed.", "In meV per magnetic atom, the energy along a less that along c is made of −2.54 from spin–orbit coupling in second variation with smearing, −0.02 from removing the smearing and −0.18 from the dipolar fields between the atoms (without a sample's shape). Half the change in each element's spin–orbit energy is Pt −2.92, Fe +0.54, Al +0.01. That splits what two elements cause together equally between them, and would add up to the first part if second order were exact.", "Orbital moments are means over a site's atoms, projected on orthogonalised (Löwdin) atomic orbitals, in second variation, and positive where parallel to the atom's spin.", "The dipolar part is summed over the spin density of the run without spin–orbit coupling. It leaves out each atom's field on itself, taking an atom to be all the points that lie nearest to it. With touching spheres as the atoms, it would be −0.17 meV per magnetic atom, in place of −0.18.", "In its projected form, r²SCAN sees the spin density only along the direction that is being tested, so a tilt of the spins away from that direction has no exchange field.", "The finest k-mesh has 4,056 points. The directions' energies are summed on it by tetrahedra, which have no smearing but converge more slowly with the k-mesh. The density, the spin and orbital moments and the elements' shares have a Gaussian smearing of 0.1 eV. The PAW data and the cutoff, of 627 eV, are the defaults of the DFT code.", "The remaining notes are on the crystal's structure and ground state.", "The magnetic order is undecided, since the lowest states are too close to rank with confidence."]}, "run_times": {"this_property": ["r²SCAN single point (8 atoms, 507 k-points, spin-polarised): 13 s on 4 vCPUs (Intel Xeon).", "NumPy and SciPy, dipolar sum over the spin density: 2 s on 4 vCPUs (Intel Xeon).", "r²SCAN single point with force-theorem magnetic anisotropy, continued from the converged state (8 atoms, 507 k-points, 4,056-point k-mesh for the non-self-consistent bands, spin-polarised): 3.3 min on 4 vCPUs (Intel Xeon).", "Together these used 14 vCPU-minutes."]}}